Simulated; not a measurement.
{"formula": "Fr2NpI6", "space_group": "Fm-3m", "property": "magnetic ground state among collinear orders", "method": {"name": "r²SCAN+rVV10", "program": "dft", "known_error": "On compounds of Ce, Yb and the actinides in our tests, it told rightly whether a magnet has a net moment or is an antiferromagnet in 29 of 41, and gave moments to 30 of 43 that have no magnetic order."}, "notes": ["The moments are spins alone, and a site's is that within a sphere whose radius is about 0.4 of its atom's shortest bond.", "The values with spin–orbit coupling rest on a further run, with no atom moved and the spins started along c. All the others leave it out. A small change in an actinide's spin doesn't show that the coupling matters little.", "Nearly all the compounds of Fr from which the hull is built are copies of like elements' compounds, so a missing competing phase is likelier than usual.", "A partly filled 5f shell has several states in r²SCAN, and a calculation can end in one that is up to 0.1 eV per atom above the lowest, with another gap and another ranking of the magnetic orders.", "The moments on neptunium are the spins alone, without the orbital moment, which opposes the spin and is usually as large or larger. The real moments on neptunium, and their order, may be quite different, or they may vanish.", "r²SCAN puts the filled 5f levels of neptunium too high and the empty ones too low, so the real gap may be much wider than r²SCAN's, as it was by 1.5 to 2 eV in our tests of three dioxides.", "With spin–orbit coupling a gap in r²SCAN+rVV10 is usually too narrow, so it needn't be nearer the real one than the gap without."], "caution": "Some of these results are doubtful; see the notes after them.", "values": {"magnetic_order": "antiferromagnetic", "kind_of_order_is_decided_in_this_method": true, "net_moment_μB_per_formula_unit": 0.0, "site_moments_μB": {"Np": [3.15, -3.15], "I": [0.04, -0.04]}, "with_spin_orbit": {"sizes_of_spin_moments_μB": {"Np": 2.99}}, "without_it_on_the_same_k_points": {"sizes_of_spin_moments_μB": {"Np": 3.15}}, "list_of_orders": [{"order": "the ground state's order (spins opposed in 2/3 of the Np–Np pairs at 8.38 Å)", "energy_meV_per_magnetic_atom": -2.4}, {"order": "spins opposed in half of the Np–Np pairs at 8.38 Å", "energy_meV_per_magnetic_atom": -1.8}, {"order": "parallel spins", "energy_meV_per_magnetic_atom": 0}]}, "structure": {"cell": {"a": 11.856}, "sites": [["Fr", "8c", 0.25, 0.25, 0.25], ["Np", "4a", 0, 0, 0], ["I", "24e", 0.252, 0, 0]], "relaxed_in": "r²SCAN+rVV10", "starting_structure": "a guess, made by putting other elements into another crystal's structure, with its cell estimated from like compounds, by learned potentials and a fit to DFT's volumes"}, "ground_state": {"method": "r²SCAN+rVV10", "program": "dft", "energy_above_hull_meV_per_atom": 0}, "notes_on_the_results": {"notes": ["By their coarse meshes of k-points, the list's energies can be several meV off.", "Spins are opposed in 2/3 of the Np–Np pairs at 8.38 Å and in none at 11.86 Å. The spins form alternating (100) layers, 5.9 Å apart. With its spins parallel, the net moment is 3.00 μB per formula unit, which counts the spin outside the spheres too.", "This is the lowest state found from three collinear starts. The list's distances and energies, per Np, are from rougher runs with fewer k-points, on the structure relaxed from parallel spins. With the full k-points, and relaxed only where that promised a gain, this state lies 2.4 meV per Np below parallel spins. Relaxing this order promised next to no gain, so its structure is the one to which the parallel start relaxed.", "The ground state's band edges weren't searched for again with spin–orbit coupling, so its gap with that may be too wide."]}}